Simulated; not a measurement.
{"formula": "Sc4BiSe2", "space_group": "Cmcm", "property": "optical response and colour of a metal", "method": {"name": "r²SCAN", "program": "dft", "known_error": "In our tests on 21 metals, its reflectance near 633 nm missed the measured one by 4 percentage points in the median, but by 19 to 28 in copper, TiN and AuAl₂, and in an earlier test by 38 in VN."}, "notes": ["The spectrum is that of independent particles, without local fields or spin–orbit coupling. The free electrons' damping isn't calculated, but taken as 0.1 eV. The transitions between bands are smeared by 0.1 eV, and their lifetimes, which would smooth peaks and dips, are left out.", "A reflectance is a flat surface's at normal incidence, and the colour is that of its mirror reflection in daylight. They and ε are means over polarisations. The film is free-standing and has that mean ε, and the sunlight is AM1.5G. The sphere is far smaller than the wavelength, and a value for a range is a mean over photon energy. The dip is the lowest clear local minimum from 390 to 750 nm, and its place is only rough.", "The lowest plasmon is taken as the first energy at which ε₁ rises through zero with an ε₂ under 2, or under 5 if that zero is sharp. The strongest peak of energy loss can lie far higher. Over 8 eV ε₁ often grazes zero, so the plasmon can be many eV wide, and another zero could have counted. Its energy hasn't been tested against measurement."], "structure": {"cell": {"a": 3.942, "b": 12.678, "c": 12.73}, "sites": [["Sc", "4a", 0, 0, 0], ["Sc", "4c", 0, 0.4301, 0.25], ["Sc", "8f", 0, 0.2627, 0.6226], ["Bi", "4c", 0, 0.1044, 0.25], ["Se", "8f", 0, 0.3659, 0.0564]], "relaxed_in": "r²SCAN", "starting_structure": "a calculated one from the Alexandria database"}, "values": {"unscreened_plasma_energy_of_free_electrons_eV": 2.02, "least_unscreened_plasma_energy_over_polarisations_eV": 1.61, "polarisation_of_plasmon_and_onset": "along b", "lowest_plasmon_eV": 16.77, "interband_onset_eV": null, "reflectance_percent": {"450 nm": 30, "550 nm": 40, "633 nm": 47, "650 nm": 47}, "permittivity_at_633_nm": {"ε1": -0.94, "ε2": 12}, "dip_in_reflectance": {"wavelength_nm": 460, "reflectance_percent": 29}, "interband_ε2": {"0.5 eV": 64, "0.75 eV": 37, "1 eV": 21, "1.25 eV": 18, "1.5 eV": 16, "2 eV": 11, "3 eV": 9.6, "5 eV": 7.2}, "plasmonic_quality_−ε1/ε2_at_633_nm": 0.08, "colour_CIELAB": {"L*": 70, "a*": 2, "b*": 12, "C*": 12}, "sunlight_absorbed_by_an_opaque_piece_percent": 52, "daylight_through_a_10_nm_film_percent": 43, "width_of_hyperbolic_range_eV": 0.0, "absorption_of_a_small_sphere_in_water_um2_per_um3": {"400 to 700 nm": 21, "700 to 1350 nm": 8.2}, "mean_interband_ε2_from_800_to_2500_nm": 28}, "ground_state": {"method": "r²SCAN", "program": "dft", "energy_above_hull_meV_per_atom": 51, "magnetic_order": "none"}, "notes_on_the_results": {"notes": ["The free electrons' plasma energy is 2.02 eV (2.2 along a, 2.2 along b and 1.6 along c). The plasmon is given for light polarised along b, where the crystal conducts best. That polarisation's ε₁ first rises through zero at 0.28 eV, but with an ε₂ of 111 that is too damped to count as a plasmon. The lowest zero that is sharp, or has little loss, is the plasmon at 16.77 eV.", "Up to 8 eV, the mean ε₂ of the transitions between bands has a local peak of 9.6 at 3.0 eV. For light polarised along b, the ε₂ of the transitions between bands is already over 1 at 0.3 eV, the lowest energy that is looked at, so no onset is given. A clear window, in which it stays under 1 just above the plasmon, is looked for only where the plasmon lies under 5 eV.", "At 633 nm, depending on the polarisation, it reflects 42% along a, 49% along b and 49% along c, a contrast of 8 points by the unrounded values.", "Between 0.5 and 5 eV, a small sphere of it in water absorbs with its most prominent peak at 2.45 eV, where its cross-section for each volume is 26 μm² per μm³ and ε is 0.60 + 7.0i for the polarisation that absorbs most. By 5 eV that cross-section has risen further, to 60. The sphere's plasmon needs ε₁ near −3.5 and a small ε₂.", "From 0.3 eV, the lowest energy that is looked at, to 1.87 eV, ε₁ is negative for one polarisation and positive for another, and that is the widest of several such stretches. But to count as hyperbolic it has to be larger in size than ε₂ in both, and no such range is 0.05 eV wide. Within that stretch it comes nearest at 0.96 eV, where ε is −12 + 18i along a, −12 + 24i along b and 8.1 + 26i along c."]}, "run_times": {"this_property": ["r²SCAN single point with independent-particle optics (14 atoms, 192 k-points, 130 empty bands): 53 min on 4 vCPUs (AMD EPYC)."]}}